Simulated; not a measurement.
{"formula": "As2S3O12", "space_group": "P2_1/c", "property": "relaxed structure and formation energy", "method": {"name": "r²SCAN+rVV10", "program": "dft", "known_error": "On crystals of molecules or chains in our tests, it missed measured formation enthalpies by 0.07 eV per atom and volumes by 3% on average. Its competing phases and elements may have used any of our builds. Put on one zero, their energies agreed within 0.13 meV per atom in nine of ten, but about one magnetic run in fifty ended in another state."}, "notes": ["A learned potential took the relaxation's first steps, and DFT finished it. No distortion of lower symmetry was looked for, except any that an order of spins or orbitals brings, so the crystal may be unstable against one.", "The hull is built from a list of measured and predicted phases of these elements, in the same method. Most of those were relaxed by a learned potential and then loosely by DFT, which in a few left the potential's cell as it was.", "A label such as As1 counts that element's sites, in the structure's order.", "The formation energy is relative to grey As, orthorhombic S₈ and O₂ molecules.", "Our list of phases has no other structure of this formula, so none was compared.", "The gap in r²SCAN+rVV10 is typically 20 to 30% too narrow, by our tests."], "structure": {"cell": {"a": 9.371, "b": 5.201, "c": 19.01, "beta": 89.76}, "sites": [["As", "4e", 0.1251, 0.1803, 0.3686], ["As", "4e", 0.3718, 0.2517, 0.1288], ["S", "4e", 0.1424, 0.5805, 0.6842], ["S", "4e", 0.1969, 0.0501, 0.5139], ["S", "4e", 0.4209, 0.1448, 0.8489], ["O", "4e", -0.0004, 0.5552, 0.6424], ["O", "4e", 0.1081, 0.0531, 0.5761], ["O", "4e", 0.1417, 0.2371, 0.9635], ["O", "4e", 0.156, 0.6676, 0.2125], ["O", "4e", 0.1511, 0.1382, 0.2303], ["O", "4e", 0.2174, 0.6831, 0.9761], ["O", "4e", 0.2624, 0.0709, 0.8454], ["O", "4e", 0.253, 0.5414, 0.6241], ["O", "4e", 0.3449, 0.1633, 0.5359], ["O", "4e", 0.4282, 0.1001, 0.3789], ["O", "4e", 0.4912, 0.095, 0.7833], ["O", "4e", 0.4793, 0.5521, 0.4037]], "relaxed_in": "r²SCAN+rVV10", "before_relaxation": {"source": "a measured one from the Crystallography Open Database", "space_group": "P2_1/c", "cell": {"a": 9.389, "b": 5.255, "c": 19.355, "beta": 91.88}, "sites": [["As", "4e", 0.122, 0.1869, 0.3708], ["As", "4e", 0.3728, 0.237, 0.1296], ["S", "4e", 0.1467, 0.5898, 0.684], ["S", "4e", 0.1988, 0.0643, 0.5139], ["S", "4e", 0.4128, 0.1453, 0.8473], ["O", "4e", 0.0048, 0.5582, 0.6419], ["O", "4e", 0.1094, 0.0608, 0.5722], ["O", "4e", 0.1415, 0.2311, 0.963], ["O", "4e", 0.1574, 0.6591, 0.2091], ["O", "4e", 0.1585, 0.1175, 0.231], ["O", "4e", 0.2247, 0.662, 0.9777], ["O", "4e", 0.2552, 0.0699, 0.8481], ["O", "4e", 0.2572, 0.5497, 0.6269], ["O", "4e", 0.3412, 0.1857, 0.5387], ["O", "4e", 0.4254, 0.104, 0.3743], ["O", "4e", 0.4709, 0.0877, 0.7823], ["O", "4e", 0.4794, 0.5423, 0.4004]]}}, "values": {"formation_energy_eV_per_atom": -1.29, "energy_above_hull_meV_per_atom": 0, "cohesive_energy_eV_per_atom": 4.2, "band_gap_eV": 5.28, "gap_is_direct": false, "least_direct_gap_eV": 5.32, "density_g_per_cm3": 3.14, "volume_Å3_per_atom": 13.62, "magnetic_order": "none", "dimensions_of_bonding": 1, "is_polar": false, "nearest_neighbours_Å": {"S–O": 1.42, "As–O": 1.82}, "neighbours": {"As1 and As2": "3 O at 1.82 to 1.89 Å [AsO₃ trigonal pyramid]", "S1, S2 and S3": "4 O at 1.42 to 1.56 Å", "O1, O3, O7, O8, O9 and O12": "1 S at 1.54 to 1.56 Å and 1 As at 1.82 to 1.89 Å (S–O–As 114 to 123°)", "O2, O4, O5, O6, O10 and O11": "1 S at 1.42 to 1.45 Å"}, "lowest_mixture_of_other_formulas": [{"formula": "As2S2O9", "space_group": "P2_1/c", "share_of_atoms": 0.765, "formation_energy_eV_per_atom": -1.305, "structure_is_from": "the Materials Project"}, {"formula": "SO3", "space_group": "P2_1/c", "share_of_atoms": 0.235, "formation_energy_eV_per_atom": -1.164, "structure_is_from": "the Materials Project"}], "energy_above_that_mixture_meV_per_atom": -18}, "measured": ["Measured at an unlisted temperature: a = 9.389 Å, b = 5.255 Å, c = 19.355 Å and β = 91.88° (Douglade and Mercier, Acta Crystallographica B, 1982; COD 9011230). The relaxed volume is 2.9% smaller. In the measured cell, the relaxed fractional coordinates put every atom within 0.20 Å of its measured place.", "Measured: volume 14.04 Å³/atom (diffraction)."], "notes_on_the_results": {"notes": ["Through its 3 O, each As shares corners with 3 S. Through its 4 O, each S shares corners with 2 As.", "The strongest bonds, judged by their lengths, form chains, and the shortest contact between those is As–O at 2.61 Å.", "The relaxed crystal is itself among the listed phases, one from the Materials Project, and the Materials Project or the COD lists a sample in its space group.", "No moments survive from a start with parallel spins.", "The band gap is indirect, from Γ to a point near k = (0.44, 0, 0.24). The least direct gap lies at a point near k = (0.37, 0, 0.18). Here k is in the reciprocal axes of the conventional cell."]}, "run_times": {"relaxation_and_ground_state": ["The learned potential PET-MAD, first guess at the structure, which DFT may not use (68 atoms): 15 s on 4 vCPUs (Intel Xeon).", "r²SCAN+rVV10 single point (68 atoms, 12 k-points, spin-polarised): 35 s on 4 vCPUs (AMD EPYC 9R05).", "r²SCAN+rVV10 relaxation (68 atoms, 12 k-points, 11 steps): 51 s on 16 vCPUs (AMD EPYC).", "r²SCAN+rVV10 relaxation (68 atoms, 40 k-points, 2 steps): 4 s on one H100 GPU.", "r²SCAN+rVV10 single point with band energies, 3 runs (68 atoms, 12 k-points): from 37 s (bands at 28 k-points) to 59 s (bands at 60 k-points) on 16 vCPUs (AMD EPYC), summing to 2.2 min.", "Together these used 53 vCPU-minutes and 4 s of an H100."]}}